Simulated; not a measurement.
{"formula": "Ru2MnGa", "space_group": "Fm-3m", "property": "surface energy and work function", "of": {"face": "(1 1 0)", "termination": "Ru2MnGa, with Ru2MnGa at 2.11 Å beneath it as cut"}, "method": {"name": "r²SCAN on a slab", "program": "dft", "known_error": "In our r²SCAN tests on four faces of Fe and Ni, work functions were 0.25 to 1.0 eV too low, and Fe's mean surface energy matched measurement; other magnets' are untested."}, "notes": ["Those differ slightly, which adds to the error of any difference between the runs, and can by itself fail a check.", "The slab was started in the crystal's magnetic order, and no other was tried at the face.", "The surface stress is rough: in our test on one face of a metal, it went from 0.8 to 1.9 N/m with the mesh and the thickness.", "The moments are sizes, for each element's outermost atoms, however deep those lie. Each is within a sphere whose radius is about 0.4 of its atom's shortest bond, so a change in that bond at the face changes the value by that alone.", "The cut breaks 15.9 Mn–Ga (2.98 Å), 15.9 Ru–Ga (2.58 Å), 15.9 Ru–Mn (2.58 Å) and 15.9 Ru–Ru (2.98 Å) bonds per nm², for the two new faces together.", "The slab is bare and stoichiometric. A learned potential (PET-OMat) chose its cut and starting positions, from which r²SCAN relaxed it. A reconstruction may have been missed, and no other thickness was tried.", "The remaining notes are on the crystal's structure and ground state.", "r²SCAN can give a metal moments that are too large, or that the real one lacks, and can choose the wrong order."], "values": {"surface_energy_J_per_m2": 2.44, "work_function_eV": 4.57, "tensile_surface_stress_averaged_over_directions_N_per_m": 2.2, "outer_atoms_move_out_from_slab_middle_A": {"Ru": -0.1, "Ga": 0.13, "Mn": 0.03}, "moment_within_spheres_of_topmost_atoms_μB": {"Mn": 3.63}, "their_moment_within_spheres_in_the_crystal_μB": {"Mn": 3.02}}, "structure": {"cell": {"a": 5.958}, "sites": [["Ru", "8c", 0.25, 0.25, 0.25], ["Mn", "4a", 0, 0, 0], ["Ga", "4b", 0.5, 0.5, 0.5]], "relaxed_in": "r²SCAN", "starting_structure": "a calculated one from the Materials Cloud three-dimensional crystals database, as copied in the data set Massive Atomic Diversity", "slab": {"atoms": 40, "thickness_A": 10.5, "surface_cell": {"a": 7.29, "b": 7.3, "gamma": 109.5}}}, "ground_state": {"method": "r²SCAN", "program": "dft", "energy_above_hull_meV_per_atom": 0, "magnetic_order": "antiferromagnetic"}, "run_times": {"this_property": ["The learned potential PET-OMat, first guess at the structure, which DFT may not use (8 atoms): 10 s on 4 vCPUs (AMD EPYC).", "The learned potential PET-OMat, screening and relaxations of candidate slabs, 3 runs (at most 96 atoms): from 23 s (1 face) to 65 s (7 faces) on 16 vCPUs (AMD EPYC), summing to 1.9 min.", "r²SCAN relaxation in a fixed cell, 5 runs (spin-polarised, cell with vacuum): from 35 s (16 atoms, 81 k-points, 6 steps) to 2.8 min (32 atoms, 45 k-points, 5 steps) on 16 vCPUs (AMD EPYC), summing to 8.9 min.", "r²SCAN single point, 8 runs (spin-polarised): from 21 s (8 atoms, 1,690 k-points) to 4.3 min (32 atoms, 104 k-points, cell with vacuum) on 16 vCPUs (AMD EPYC), summing to 17 min.", "r²SCAN single point (16 atoms, 169 k-points, spin-polarised, cell with vacuum): 57 s on 16 vCPUs (AMD EPYC).", "Together these used 7.7 vCPU-hours.", "These runs were for 5 cuts of its faces together."]}}